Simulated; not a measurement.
{"formula": "EuOsIrSi2", "space_group": "I-4m2", "property": "orbital make-up of the electronic states", "method": {"name": "r²SCAN, with Löwdin's projections of the states", "program": "our DFT code", "known_error": "In our tests on 61 crystals, our DFT code and VASP agreed within 0.05 eV on a centre and 1 point on a share nine times in ten, but another choice of orbitals often changes a share by 10 to 60% of itself, and typically moves a centre by 0.1 eV, or by 0.3 for an early metal's d and 0.7 for a metal's p."}, "notes": ["Our DFT code projects the states on free atoms' orbitals, made orthogonal by Löwdin's method, and our own script averages over energy, so counts and shares are approximate.", "A shell's centre is the mean energy of the middle 80% of its filled states, over all its element's atoms, and its marks are the means around their 10% and 90% points. Its count includes its share of the bonds, so a formally empty shell has one too.", "Energies are from the Fermi level, and states are counted down to −12 eV, or −17 for Eu 5d and Si 3p. A shell may have gaps between its marks, so its centre is a mean and needn't be a level. Weight in a distant band can pull a mark far out, and the centre too.", "Densities of states are of both spins, and are converged to about 5%, except beside narrow peaks and in dips. Those at the Fermi level are averaged over about 0.1 eV, so beside a steep edge they take in its tail.", "The rest of the states lies in shells that aren't named, such as most elements' outer s, or in no orbital, as between the atoms. Most metals' empty p shells aren't projected on, so their neighbours' counts and shares take in part of that weight.", "The d shell of Eu is wide enough to take in part of the neighbours' states, so its weight in the filled states and at the Fermi level can be too high.", "The remaining notes are on the crystal's structure and ground state.", "r²SCAN puts Eu's filled 4f levels too high, which narrows the gap of a compound of divalent Eu or closes it, and its volume can be 5% too small. It also binds trivalent Eu too weakly, by about 0.6 eV for each Eu atom beyond its usual error, in our test against measurement.", "r²SCAN can choose the wrong magnetic order in a metal."], "structure": {"cell": {"a": 4.158, "c": 9.99}, "sites": [["Eu", "2a", 0, 0, 0], ["Os", "2c", 0, 0.5, 0.25], ["Ir", "2d", 0, 0.5, 0.75], ["Si", "4e", 0, 0, 0.3677]], "relaxed_in": "r²SCAN", "starting_structure": "a guess, made by putting other elements into another crystal's structure, and relaxing or resizing it with learned potentials"}, "values": {"filled_shells": {"Eu 5d": {"electrons_per_atom": 1.9, "centre_eV": -3.6, "lower_mark_eV": -9.2, "upper_mark_eV": -0.4}, "Eu 4f": {"electrons_per_atom": 6.7, "centre_eV": -0.45, "lower_mark_eV": -0.7, "upper_mark_eV": -0.2}, "Os 5d": {"electrons_per_atom": 7.2, "centre_eV": -2.72, "lower_mark_eV": -5.7, "upper_mark_eV": -0.9}, "Ir 5d": {"electrons_per_atom": 8.1, "centre_eV": -3.4, "lower_mark_eV": -5.9, "upper_mark_eV": -1.3}, "Si 3p": {"electrons_per_atom": 2.7, "centre_eV": -3.98, "lower_mark_eV": -6.6, "upper_mark_eV": -1.4}}, "states_at_the_fermi_level_per_eV_per_atom": 0.62, "mean_states_per_eV_per_atom_in_ranges_from_the_fermi_level": {"−1.5 to 0 eV": 1.43, "−0.3 to 0 eV": 1.45, "0 to 0.3 eV": 0.45, "0 to 1.5 eV": 0.33}, "shares_at_the_fermi_level_percent": {"Eu 4f": 43, "Os 5d": 17, "Eu 5d": 12, "Si 3p": 11, "Ir 5d": 9, "the rest": 8}, "states_at_the_fermi_level_per_eV_per_atom_of_its_element": {"Eu 5d": 0.36, "Eu 4f": 1.34, "Os 5d": 0.53, "Ir 5d": 0.27, "Si 3p": 0.17}}, "ground_state": {"method": "r²SCAN", "program": "our DFT code", "energy_above_hull_meV_per_atom": 0, "magnetic_order": "ferromagnetic"}, "notes_on_the_results": {"notes": ["Within 1.5 eV of the Fermi level the density of states, per eV and atom and averaged over about 0.1 eV, is highest (3.62) at −0.50 eV. It stays above half of that from −0.68 to −0.23 eV. Within 1.5 eV of the Fermi level it is lowest (0.27) at +1.35 eV.", "These states are calculated without spin–orbit coupling, which would split Eu 4f, Ir 5d and Os 5d."]}, "run_times": {"this_property": ["Our DFT code, r²SCAN single point with density of states (5 atoms, 9×9×9 k-mesh, 17×17×17 k-mesh for the density of states, spin-polarised): 47 s on 16 vCPUs (Intel Xeon)."]}}